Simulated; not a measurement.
{"formula": "SrAuBi2", "space_group": "Cmcm", "property": "optical response and colour of a metal", "method": {"name": "r²SCAN+rVV10", "program": "dft", "known_error": "In our tests on 21 metals, its reflectance near 633 nm missed the measured one by 4 percentage points in the median, but by 19 to 28 in copper, TiN and AuAl₂, and in an earlier test by 38 in VN."}, "notes": ["The spectrum is that of independent particles, without local fields or spin–orbit coupling. The free electrons' damping isn't calculated, but taken as 0.1 eV. The transitions between bands are smeared by 0.1 eV, and their lifetimes, which would smooth peaks and dips, are left out.", "A reflectance is a flat surface's at normal incidence, and the colour is that of its mirror reflection in daylight. They and ε are means over polarisations. The film is free-standing and has that mean ε, and the sunlight is AM1.5G. The sphere is far smaller than the wavelength, and a value for a range is a mean over photon energy.", "r²SCAN+rVV10 puts the filled d bands of Au too high, so any transitions from them begin too low, in a true metal by some tenths of an eV.", "The lowest plasmon is taken as the first energy at which ε₁ rises through zero with an ε₂ under 2, or under 5 if that zero is sharp. The strongest peak of energy loss can lie far higher. Over 8 eV ε₁ often grazes zero, so the plasmon can be many eV wide, and another zero could have counted. Its energy hasn't been tested against measurement."], "values": {"unscreened_plasma_energy_of_free_electrons_eV": 2.83, "least_unscreened_plasma_energy_over_polarisations_eV": 1.73, "polarisation_of_plasmon_and_onset": "along a", "lowest_plasmon_eV": 11.88, "interband_onset_eV": null, "reflectance_percent": {"450 nm": 51, "550 nm": 52, "633 nm": 51, "650 nm": 51}, "permittivity_at_633_nm": {"ε1": 2.3, "ε2": 19}, "interband_ε2": {"0.5 eV": 47, "0.75 eV": 38, "1 eV": 27, "1.25 eV": 29, "1.5 eV": 27, "2 eV": 19, "3 eV": 15, "5 eV": 6.1}, "colour_CIELAB": {"L*": 77, "a*": 0, "b*": 0, "C*": 0}, "sunlight_absorbed_by_an_opaque_piece_percent": 44, "daylight_through_a_10_nm_film_percent": 24, "width_of_hyperbolic_range_eV": 0.0, "absorption_of_a_small_sphere_in_water_um2_per_um3": {"400 to 700 nm": 15, "700 to 1350 nm": 5.2}, "mean_interband_ε2_from_800_to_2500_nm": 33}, "structure": {"cell": {"a": 4.674, "b": 18.858, "c": 10.957}, "sites": [["Sr", "4a", 0, 0, 0], ["Sr", "4c", 0, 0.1851, 0.25], ["Au", "8f", 0, 0.3606, 0.5435], ["Bi", "4c", 0, 0.384, 0.25], ["Bi", "4c", 0, 0.5483, 0.25], ["Bi", "8f", 0, 0.1984, 0.5813]], "relaxed_in": "r²SCAN+rVV10", "starting_structure": "a calculated one from the Alexandria database"}, "ground_state": {"method": "r²SCAN+rVV10", "program": "dft", "energy_above_hull_meV_per_atom": 92, "magnetic_order": "none"}, "notes_on_the_results": {"notes": ["The free electrons' plasma energy is 2.83 eV (3.3 along a, 1.7 along b and 3.2 along c). The plasmon is given for light polarised along a, where the crystal conducts best. That polarisation's ε₁ first rises through zero at 1.07 eV, but with an ε₂ of 24 that is too damped to count as a plasmon. The lowest zero that is sharp, or has little loss, is the plasmon at 11.88 eV.", "For light polarised along a, the ε₂ of the transitions between bands is already over 1 at 0.3 eV, the lowest energy that is looked at, so no onset is given. A clear window, in which it stays under 1 just above the plasmon, is looked for only where the plasmon lies under 5 eV.", "At 633 nm, by axis, ε is 1.7 + 18i along a, 5.4 + 26i along b and −0.28 + 13i along c. Depending on the polarisation, it reflects 50% along a, 55% along b and 47% along c, a contrast of 8 points.", "The absorption of a small sphere of it in water has no strong, clear peak between 0.5 and 5 eV, but rises to 87 μm² per μm³ by 5 eV. The sphere's plasmon needs ε₁ near −3.5 and a small ε₂.", "From 2.08 eV to 2.94 eV, ε₁ is negative for one polarisation and positive for another, and that is the widest of several such stretches. But to count as hyperbolic it has to be larger in size than ε₂ in both, and no such range is 0.05 eV wide. Within that stretch it comes nearest at 2.54 eV, where ε is −0.57 + 13i along a, −2.2 + 22i along b and 1.6 + 16i along c."]}, "run_times": {"this_property": ["r²SCAN+rVV10 single point with independent-particle optics (16 atoms, 144 k-points, 269 bands, k·p interpolation between the k-points): 2.5 min on 16 vCPUs (AMD EPYC)."]}}